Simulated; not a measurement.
{"material": "amorphous Sb₁₄In₇Ge₅Se₇₄", "family": "infrared chalcogenide glasses", "design": {"base": "Se", "second": "Sb", "second_percent": 14, "third": "Ge", "third_percent": 5, "fourth": "In", "fourth_percent": 7}, "nominal_atomic_percent": {"Ge": 5.0, "In": 7.0, "Sb": 14.0, "Se": 74.0}, "method": "One cell of this glass, which learned potentials quenched from the melt and DFT then relaxed. One cell's values scatter about the glass's. The melts were cooled under a load, which was chosen to bring six trial glasses near their measured densities. So fast a quench leaves more disorder than a real glass has, and the composition may really crystallise or unmix. VASP then calculated the cells in r²SCAN+rVV10 at one k-point, without spin. A cell counts as relaxed if no force is over 0.15 eV/Å. A learned potential proposes how the ions follow a strain or a field, and directions in which it slides are pinned. That can leave one cell's modulus a fifth too high. The moduli are Voigt's averages, an upper bound. Neighbours are counted within 0.4 Å of the sum of their covalent radii but not across four-membered rings, and their means are over the atoms. The mean bond length averages each kind of bond's median. The formation energy is from the elements' crystals and molecules, whose runs had their own cutoff and k-meshes, with no correction. The electrons' responses are plain r²SCAN's. The spectrum is of independent electrons on a finer mesh, with the empty bands raised by HSE06's shift. Tauc's line is fitted where α is 100,000 to 400,000 per cm. The index is at 1550 nm, from that spectrum alone. The index leaves out the defects' absorption, below the Tauc gap or under 0.25 eV in r²SCAN. A nearly gapless cell's index can be a fifth from the others'.", "check_against_measurements": {"summary": "Against measurements on chalcogenide films and glasses, this method's mean error, and its root-mean-square error in a change, were: density 3% low and 4% (32 cases, and 1 with no value); Young's modulus 14% low and 20% (32 cases); index 7% high and 11% (18 cases); dielectric constant κ 4% high and 24% (8 cases, and 2 with no value); Tauc gap 22% low and 29% (27 cases). Over amorphous materials of all sorts, they were 1% high and 2% for 50 bond lengths, and 1% high and 13% for 53 coordination numbers. Between like materials the Tauc gap did no better than predicting no change. There were too few cases to judge dielectric constant κ. No formation energy or thermal conductivity was compared.", "properties": {"density": {"bar": "met", "least_change_taken_as_resolved": "10%"}, "Young's modulus": {"bar": "missed, with an error in a change of 20%, against a bar of 13% and 44% for predicting no change", "least_change_taken_as_resolved": "22%"}, "refractive index": {"bar": "missed, with an error in a change of 11%, against a bar of 3.5% and 22% for predicting no change", "least_change_taken_as_resolved": "13%"}, "mean bond length": {"bar": "missed, with an error in a change of 2.7% among films, against a bar of 2% and 22% for predicting no change", "least_change_taken_as_resolved": "4%"}, "mean coordination number": {"bar": "missed, with an error in a change of 13% (15% among films), against a bar of 10% and 69% for predicting no change", "least_change_taken_as_resolved": "17%"}}, "failed": {"Tauc gap, between like materials": "an error in a change of 29%, against a bar of 9% and 24% for predicting no change"}}, "atoms_in_the_cell": {"Ge": 5, "In": 7, "Sb": 15, "Se": 76}, "density_g_per_cm3": 4.859, "youngs_modulus_gpa": 20.088, "mean_coordination": 2.524, "mean_bond_length_angstrom": 2.53, "formation_energy_ev_per_atom": -0.154, "bulk_modulus_gpa": 14.887, "shear_modulus_gpa": 7.877, "failures": [], "structure_from_the_learned_potential": {"cubic_cell_side_angstrom": 14.451, "positions_angstrom": {"Ge": [[13.826, 2.083, 11.609], [10.431, 7.359, 8.164], [6.776, 4.498, 8.15], [3.586, 13.095, 5.789], [2.438, 1.948, 13.959]], "In": [[6.929, 0.149, 4.011], [13.581, 6.252, 2.924], [6.361, 12.382, 8.314], [11.342, 14.012, 3.122], [12.812, 5.592, 10.483], [0.185, 12.541, 4.093], [1.366, 8.086, 6.226]], "Sb": [[2.411, 8.589, 13.251], [13.914, 4.195, 7.071], [3.002, 7.439, 2.445], [4.216, 2.665, 2.714], [7.862, 3.728, 3.102], [2.407, 10.942, 9.005], [8.319, 12.148, 12.203], [12.214, 9.819, 9.616], [5.931, 13.723, 14.078], [13.057, 7.82, 13.215], [4.492, 3.59, 11.103], [14.386, 13.754, 0.403], [8.762, 3.955, 10.774], [7.979, 10.222, 1.157], [12.573, 10.489, 1.648]], "Se": [[10.728, 3.995, 5.062], [10.4, 1.822, 1.984], [3.625, 9.424, 0.943], [11.116, 5.1, 8.53], [6.659, 1.73, 1.823], [8.597, 6.802, 13.683], [11.571, 2.099, 12.467], [5.075, 8.271, 8.747], [2.043, 14.036, 7.446], [10.232, 8.243, 10.328], [2.649, 12.09, 3.902], [7.766, 10.558, 9.597], [0.623, 10.392, 7.212], [4.914, 0.579, 5.636], [4.22, 6.778, 12.811], [11.404, 6.596, 1.561], [6.121, 10.787, 2.962], [7.421, 3.209, 12.937], [14.001, 0.301, 2.819], [8.215, 2.271, 5.197], [3.781, 7.15, 5.983], [1.311, 13.249, 11.672], [1.515, 3.014, 5.793], [8.509, 13.728, 14.379], [11.354, 14.313, 5.742], [0.232, 3.784, 10.202], [0.512, 4.159, 2.289], [8.039, 5.32, 6.274], [2.872, 8.394, 9.513], [14.17, 7.817, 10.839], [12.588, 11.017, 4.179], [4.553, 4.329, 7.326], [9.904, 7.202, 3.264], [0.773, 6.904, 14.406], [0.676, 6.251, 7.946], [13.276, 1.124, 5.897], [5.472, 4.756, 3.531], [11.8, 10.731, 12.488], [9.602, 9.514, 3.192], [5.41, 12.899, 2.258], [4.981, 13.58, 10.129], [0.582, 11.311, 1.124], [11.92, 1.471, 8.821], [8.865, 12.766, 3.684], [0.108, 2.517, 13.848], [2.56, 14.43, 0.789], [14.183, 0.112, 10.321], [8.245, 13.778, 7.215], [11.907, 5.548, 12.91], [10.814, 12.127, 9.15], [11.149, 12.891, 11.338], [6.797, 14.401, 11.355], [8.42, 7.543, 6.848], [9.081, 12.002, 5.923], [6.02, 11.226, 13.338], [7.129, 5.891, 10.036], [12.474, 5.684, 5.327], [2.023, 4.488, 4.039], [11.447, 12.681, 0.854], [0.594, 11.123, 11.033], [9.714, 9.848, 13.133], [11.957, 2.945, 3.283], [0.696, 8.298, 3.602], [3.194, 1.426, 11.795], [4.49, 8.548, 4.237], [4.681, 11.199, 6.736], [7.565, 2.448, 9.017], [14.32, 13.517, 6.717], [11.913, 8.868, 7.146], [2.701, 5.411, 11.549], [6.027, 9.35, 10.639], [10.493, 1.151, 10.568], [6.89, 7.878, 0.516], [3.616, 2.776, 8.797], [3.706, 3.74, 0.385], [8.73, 4.561, 14.361]]}}, "structure_relaxed_by_dft": {"cubic_cell_side_angstrom": 14.54, "positions_angstrom": {"Ge": [[13.948, 2.139, 11.697], [10.497, 7.389, 8.302], [6.744, 4.693, 8.294], [3.631, 13.159, 5.857], [2.428, 1.946, 14.058]], "In": [[6.58, 14.136, 3.605], [13.751, 6.336, 3.131], [6.44, 12.591, 8.32], [11.489, 13.912, 3.182], [12.857, 5.53, 10.485], [0.191, 12.832, 4.341], [1.434, 8.166, 6.281]], "Sb": [[2.346, 8.626, 13.294], [14.097, 4.317, 7.049], [2.982, 7.523, 2.4], [4.124, 2.628, 2.764], [7.828, 3.608, 3.08], [2.374, 11.013, 9.065], [8.527, 12.225, 12.21], [12.24, 9.774, 9.876], [6.045, 13.799, 13.904], [12.996, 7.748, 13.316], [4.4, 3.615, 11.169], [14.515, 13.797, 0.392], [8.729, 4.119, 10.946], [8.159, 10.064, 1.031], [12.771, 10.554, 1.727]], "Se": [[10.276, 3.885, 5.284], [10.533, 1.76, 2.198], [3.628, 9.456, 0.856], [11.084, 5.088, 8.579], [6.595, 1.607, 1.859], [8.845, 6.687, 13.748], [11.628, 2.313, 12.432], [5.041, 8.317, 8.811], [2.156, 14.158, 7.528], [10.23, 8.215, 10.515], [2.62, 12.223, 3.965], [7.721, 10.675, 9.671], [0.675, 10.504, 7.197], [5.117, 0.457, 5.56], [4.146, 6.791, 12.934], [11.623, 6.53, 1.62], [6.267, 10.607, 2.824], [7.293, 3.301, 13.03], [14.066, 0.341, 2.782], [8.492, 2.32, 5.255], [3.878, 7.258, 5.973], [1.273, 13.299, 11.776], [1.504, 3.043, 5.718], [8.579, 13.873, 14.377], [11.495, 0.013, 5.795], [0.303, 3.824, 10.302], [0.539, 4.276, 2.262], [7.854, 5.68, 6.381], [2.852, 8.431, 9.595], [14.14, 7.834, 10.896], [12.597, 11.33, 4.223], [4.521, 4.466, 7.484], [10.001, 7.153, 3.212], [0.691, 7.02, 14.518], [0.902, 6.266, 8.01], [13.204, 1.517, 5.495], [5.473, 4.654, 3.598], [12.053, 10.718, 12.664], [9.764, 9.463, 3.116], [5.232, 12.516, 1.986], [5.026, 13.817, 10.123], [0.657, 11.391, 1.133], [12.155, 1.534, 8.955], [8.883, 12.838, 3.7], [0.085, 2.464, 13.97], [2.553, 14.485, 0.77], [14.232, 0.177, 10.369], [8.438, 13.912, 7.316], [11.975, 5.404, 12.926], [10.966, 12.162, 9.309], [11.403, 12.959, 11.458], [6.873, 14.533, 11.391], [8.443, 7.802, 7.111], [9.046, 12.097, 5.957], [6.264, 11.239, 13.3], [7.084, 6.045, 10.219], [12.648, 5.74, 5.418], [2.082, 4.55, 4.008], [11.51, 12.644, 0.846], [0.538, 11.188, 11.078], [9.891, 9.899, 13.193], [11.826, 3.086, 3.563], [0.746, 8.467, 3.655], [3.192, 1.405, 11.904], [4.67, 8.483, 4.127], [4.777, 11.292, 6.783], [7.659, 2.648, 9.074], [14.473, 14.038, 6.748], [12.158, 8.807, 7.41], [2.576, 5.365, 11.767], [5.752, 9.766, 10.597], [10.688, 1.076, 10.637], [7.054, 7.789, 0.367], [3.649, 2.759, 8.847], [3.701, 3.716, 0.434], [8.789, 4.457, 14.464]]}}, "run_times": ["melt and quench on a learned NEP in LAMMPS, and an anneal on PET-MAD-S 1.6, 6 runs (97 to 103 atoms): 1,058 to 1,696 s each on 4 vCPUs (AMD EPYC).", "r²SCAN+rVV10 relaxation in VASP, 6 runs (97 to 103 atoms): 881 to 2,306 s each on 16 vCPUs (AMD EPYC).", "r²SCAN response to a field in VASP, with no result, 2 runs: 91 to 153 s each on 16 vCPUs (AMD EPYC).", "r²SCAN+rVV10 elastic constants in VASP, 6 runs (97 to 103 atoms): 816 to 1,645 s each on 16 vCPUs (AMD EPYC).", "HSE06 levels in VASP, 4 runs (97 to 103 atoms): 178 to 279 s each on 16 vCPUs (AMD EPYC, Intel Xeon).", "r²SCAN optical spectrum in VASP, 4 runs (97 to 103 atoms): 672 to 1,467 s each on 16 vCPUs (AMD EPYC).", "r²SCAN response to a field in VASP, 2 runs (97 to 103 atoms): 2,506 to 4,132 s each on 16 vCPUs (AMD EPYC).", "r²SCAN+rVV10 force constants in VASP, 2 runs (97 to 103 atoms): 899 to 1,086 s each on 16 vCPUs (AMD EPYC, Intel Xeon)."]}